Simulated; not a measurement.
{"material": "amorphous SiO₂/largely crystalline HfO₂ with an oxide layer of 75% Ta and 25% Al", "family": "dipole layers between amorphous silica and largely crystalline hafnia", "design": {"dopant": "Al", "codopant": "Ta", "share": 75}, "added_cations_1e14_per_cm2": {"Al": 1.81, "Ta": 5.44}, "method": "Learned potentials made this structure. NEP89 quenched the two films, and PET-MAD relaxed them, and then, with every mass set to 25 u, melted the middle of the stack at 5000 K, held it at 3200 K for 4.5 ps, cooled it to 1400 K in 9 ps and then to 100 K, and relaxed it. r²SCAN at 500 eV (PAW, Γ point, dipole correction) then relaxed it for up to 12 steps, towards 0.12 eV/Å. Atoms tagged 0 stayed where the potentials put them, and those tagged 2 moved as one body. The undoped stacks' and crystalline oxides' values were calculated beforehand in the DFT code, with the same PAW files. A threshold shift is the vacuum step of a blank, which is the same stack with a layer of HfO₂, less this stack's.", "check_against_measurements": "This method missed its check: for six elements, differences between mean shifts were 0.32 V off, where 0.25 was allowed and predicting no change gives 0.44. That supports a large change's direction, and not its size. The other quantities are unchecked. Measured with Al alone, in other stacks: +40 mV for each 10¹⁴/cm² (Suarez-Segovia et al., IEEE Electron Device Letters), and +0.12 V for 0.56 nm of its oxide (Zheng et al., IEEE Transactions on Electron Devices, 2022).", "limits": "There is no silicon channel, gate metal or fixed charge, and the layer was put at the interface by hand. The potentials have no explicit long-range electrostatics. PET-MAD's energies favour large dipoles more than r²SCAN's do, so it probably exaggerates differences between layers. The slab's free faces can set its gap. The melt's height is fixed by an assumed volume for each oxide, which the added thickness mostly repeats.", "note": "This is one small glass. Its step scatters from glass to glass by 0.6 to 1.2 V, depending on the layer, so only the mean of many is a prediction. A state's shares are as the DFT code divides it among the atoms, and another division would give other shares.", "zero_of_the_shifts": "The blank only adds HfO₂ to HfO₂, which should shift nothing, yet its vacuum step lies 0.26 ± 0.05 V from that of the stack with no layer, for an unknown cause. So the zero of these shifts is unsure by about that much, and those from the blank were mostly more negative than the measured ones.", "threshold_shift_of_all_cells_V": {"mean": 0.017, "standard_error": 0.079, "cells": 126, "mean_from_the_stack_with_no_layer": 0.278}, "r2SCAN": {"vacuum_step_hafnia_less_silica_eV": -1.782, "slab_gap_eV": 3.714, "highest_filled_state_shares": {"O": 0.95, "Si": 0.0, "Hf": 0.04, "Ta": 0.0, "Al": 0.0}, "lowest_empty_state_shares": {"O": 0.35, "Si": 0.0, "Hf": 0.2, "Ta": 0.44, "Al": 0.01}, "threshold_shift_V": -0.076, "largest_force_left_eV_per_angstrom": 0.101, "dopants": {"Al": {"effective_coordination_number": 4.26, "oxygen_bond_angstrom": 1.798, "share_of_its_oxygens_on_Si": 0.11, "share_of_its_oxygens_on_Hf": 0.33}, "Ta": {"effective_coordination_number": 4.84, "oxygen_bond_angstrom": 1.927, "share_of_its_oxygens_on_Si": 0.08, "share_of_its_oxygens_on_Hf": 0.64}}, "Si_O_Si_bridges": 46, "oxygens_on_one_Si": 4, "O_O_bonds": 0}, "structure_from_the_learned_potentials": {"cell_angstrom": [10.5, 10.5, 30.0], "elements": "O O Si O Si O O O O O Si Si O O O O O O O Si O O Si O O O O O Si O O O O Si O Si O Si O O Si O O O Si O O O Si O Si Si Si Si Si O O O O O O O O O Si Si Si Si O Si O Si Hf O O O Hf Hf O O O O O O Hf Hf O O O O O O O O O O O O O O O Hf Hf O O Hf Hf O O Hf Hf O O O Hf O O Hf Hf Hf O Hf O O O O O Hf O O Hf Hf O Hf O O O O Hf Hf O O Hf Hf O O O Ta O O O Ta O Ta Ta O Ta O Al Ta O O O O O O O O Al O", "tags": "00010011011110000011101100110101000001010110010010111111110011111000000011221221212122212111122122222211211112222122112211212112221121111212111211111111111111111111111111", "positions_angstrom": [[3.497, 2.172, 6.526], [4.709, 10.22, 8.853], [0.591, 2.062, 8.888], [7.53, 2.586, 9.624], [2.102, 1.363, 6.536], [1.678, 7.81, 5.428], [0.616, 2.1, 10.494], [3.196, 3.874, 11.636], [9.574, 1.588, 8.544], [8.444, 0.232, 10.663], [6.961, 4.034, 9.994], [9.302, 5.249, 11.817], [5.669, 3.846, 10.923], [1.025, 2.388, 5.87], [9.637, 4.157, 6.619], [4.038, 8.484, 6.08], [7.383, 0.137, 8.495], [5.687, 0.768, 6.686], [4.503, 8.61, 10.881], [4.555, 4.74, 11.655], [10.037, 6.255, 10.753], [10.448, 8.305, 9.161], [4.634, 1.03, 9.854], [8.049, 4.76, 10.908], [1.365, 6.654, 7.808], [8.922, 6.267, 8.239], [8.235, 8.054, 10.237], [2.28, 7.692, 10.079], [2.509, 8.99, 6.186], [9.139, 0.203, 14.916], [2.26, 10.498, 5.661], [3.311, 1.341, 10.741], [4.19, 7.248, 8.456], [8.236, 1.189, 9.363], [9.948, 6.637, 5.893], [6.011, 10.142, 7.827], [7.526, 5.428, 6.199], [3.867, 7.399, 10.042], [5.747, 3.474, 6.6], [4.838, 10.135, 13.078], [4.978, 2.168, 7.14], [8.753, 5.91, 13.174], [9.686, 1.629, 12.771], [4.911, 2.234, 8.783], [9.001, 5.64, 6.747], [6.749, 8.844, 12.038], [5.216, 6.1, 6.56], [1.629, 1.094, 8.084], [0.329, 2.494, 12.046], [0.963, 3.523, 8.248], [5.18, 8.745, 12.338], [9.391, 7.142, 9.554], [5.663, 0.955, 12.625], [3.189, 2.315, 12.07], [8.134, 9.254, 11.317], [4.302, 6.056, 10.784], [5.015, 5.03, 13.175], [1.747, 2.125, 12.779], [6.573, 4.87, 8.653], [2.074, 9.091, 7.738], [7.166, 1.002, 13.252], [5.803, 0.922, 10.987], [7.981, 9.712, 17.415], [4.538, 2.093, 12.996], [8.74, 0.476, 13.367], [6.244, 4.941, 7.046], [4.938, 7.596, 7.088], [1.471, 7.997, 8.734], [6.199, 8.6, 7.36], [1.042, 6.544, 6.209], [1.518, 5.007, 5.926], [0.704, 3.779, 6.645], [9.997, 10.181, 19.993], [1.162, 0.36, 20.894], [6.364, 6.502, 22.757], [9.864, 3.978, 22.567], [3.918, 7.71, 19.05], [8.114, 5.386, 23.049], [8.11, 9.265, 24.503], [4.889, 5.004, 20.89], [6.364, 3.977, 22.565], [8.129, 10.211, 20.852], [2.864, 6.501, 22.758], [7.849, 2.003, 16.984], [4.613, 5.387, 23.049], [1.112, 0.139, 23.035], [8.117, 6.826, 24.569], [8.054, 2.775, 20.985], [9.863, 1.258, 22.749], [6.527, 4.141, 19.029], [4.56, 0.045, 20.947], [8.25, 5.638, 20.932], [2.904, 7.83, 17.256], [4.611, 9.266, 24.507], [4.614, 6.826, 24.572], [9.74, 1.582, 19.358], [6.361, 9.229, 22.553], [4.612, 4.012, 24.518], [9.864, 6.504, 22.747], [4.611, 1.57, 24.564], [9.864, 9.232, 22.551], [6.364, 7.976, 24.14], [9.884, 6.39, 19.625], [8.696, 4.75, 15.918], [2.864, 9.227, 22.553], [6.514, 6.083, 20.073], [9.905, 3.177, 20.475], [5.489, 0.308, 16.172], [3.495, 4.261, 18.308], [1.112, 5.386, 23.048], [9.864, 7.974, 24.134], [1.114, 4.013, 24.52], [1.113, 1.57, 24.566], [5.418, 6.368, 18.201], [2.864, 7.975, 24.14], [2.863, 1.253, 22.748], [5.485, 7.772, 20.464], [6.911, 7.821, 17.244], [9.864, 2.72, 24.147], [6.363, 2.719, 24.145], [4.096, 2.583, 20.49], [9.243, 3.384, 17.137], [8.112, 4.012, 24.521], [0.828, 5.061, 20.812], [2.862, 3.977, 22.564], [2.872, 9.48, 19.145], [2.836, 6.358, 19.777], [4.612, 0.137, 23.033], [1.109, 6.825, 24.569], [6.363, 1.254, 22.751], [6.155, 2.924, 20.666], [2.846, 4.433, 20.366], [8.113, 1.57, 24.568], [2.916, 0.967, 20.077], [1.665, 2.88, 19.536], [5.828, 7.381, 15.68], [5.796, 9.204, 18.398], [1.112, 9.265, 24.506], [9.606, 9.344, 16.204], [8.113, 0.14, 23.034], [6.364, 1.129, 19.41], [9.524, 4.321, 18.875], [6.25, 9.684, 20.398], [2.863, 2.719, 24.143], [3.032, 6.126, 15.286], [8.547, 7.641, 15.838], [0.295, 6.312, 14.939], [5.21, 4.243, 17.579], [9.042, 9.515, 12.662], [2.888, 1.162, 18.021], [5.47, 4.792, 15.854], [1.391, 6.571, 16.356], [10.181, 8.213, 20.066], [2.083, 9.618, 17.294], [6.658, 0.713, 17.544], [0.246, 10.01, 17.902], [1.935, 3.012, 17.415], [4.65, 7.594, 13.311], [3.995, 1.263, 16.4], [4.739, 6.231, 14.635], [0.973, 8.61, 15.938], [1.299, 4.711, 16.974], [0.223, 6.805, 17.841], [7.93, 6.914, 18.744], [2.884, 10.455, 15.883], [3.098, 2.736, 15.996], [10.348, 4.034, 12.132], [0.354, 2.272, 16.782], [9.058, 6.113, 14.872], [5.259, 2.372, 17.389]]}, "structure_after_r2SCAN": {"cell_angstrom": [10.5, 10.5, 30.0], "elements": "O O Si O Si O O O O O Si Si O O O O O O O Si O O Si O O O O O Si O O O O Si O Si O Si O O Si O O O Si O O O Si O Si Si Si Si Si O O O O O O O O O Si Si Si Si O Si O Si Hf O O O Hf Hf O O O O O O Hf Hf O O O O O O O O O O O O O O O Hf Hf O O Hf Hf O O Hf Hf O O O Hf O O Hf Hf Hf O Hf O O O O O Hf O O Hf Hf O Hf O O O O Hf Hf O O Hf Hf O O O Ta O O O Ta O Ta Ta O Ta O Al Ta O O O O O O O O Al O", "tags": "00010011011110000011101100110101000001010110010010111111110011111000000011221221212122212111122122222211211112222122112211212112221121111212111211111111111111111111111111", "positions_angstrom": [[3.497, 2.172, 6.526], [4.709, 10.22, 8.853], [0.591, 2.062, 8.888], [7.548, 2.589, 9.632], [2.102, 1.363, 6.536], [1.678, 7.81, 5.428], [0.637, 2.119, 10.491], [3.223, 3.877, 11.692], [9.574, 1.588, 8.544], [8.454, 0.217, 10.656], [6.98, 4.037, 9.985], [9.347, 5.261, 11.765], [5.665, 3.819, 10.87], [1.025, 2.388, 5.87], [9.637, 4.157, 6.619], [4.038, 8.484, 6.08], [7.383, 0.137, 8.495], [5.687, 0.768, 6.686], [4.537, 8.59, 10.879], [4.588, 4.731, 11.621], [10.1, 6.2, 10.667], [10.448, 8.305, 9.161], [4.641, 1.032, 9.851], [8.053, 4.765, 10.917], [1.365, 6.654, 7.808], [8.922, 6.267, 8.239], [8.264, 8.016, 10.272], [2.288, 7.712, 10.079], [2.509, 8.99, 6.186], [9.209, 0.256, 14.885], [2.26, 10.498, 5.661], [3.328, 1.35, 10.753], [4.19, 7.248, 8.456], [8.236, 1.189, 9.363], [9.948, 6.637, 5.893], [6.011, 10.142, 7.827], [7.526, 5.428, 6.199], [3.868, 7.398, 10.038], [5.747, 3.474, 6.6], [4.868, 10.12, 13.063], [4.978, 2.168, 7.14], [8.839, 6.039, 13.072], [9.696, 1.651, 12.738], [4.911, 2.234, 8.783], [9.001, 5.64, 6.747], [6.784, 8.824, 12.053], [5.216, 6.1, 6.56], [1.629, 1.094, 8.084], [0.356, 2.509, 12.039], [0.963, 3.523, 8.248], [5.212, 8.728, 12.333], [9.408, 7.132, 9.538], [5.689, 0.94, 12.607], [3.213, 2.309, 12.09], [8.162, 9.241, 11.322], [4.286, 6.045, 10.771], [5.18, 5.021, 13.097], [1.762, 2.125, 12.788], [6.573, 4.87, 8.653], [2.074, 9.091, 7.738], [7.194, 0.994, 13.232], [5.818, 0.909, 10.974], [8.246, 9.749, 17.404], [4.571, 2.074, 12.999], [8.77, 0.488, 13.34], [6.244, 4.941, 7.046], [4.938, 7.596, 7.088], [1.471, 7.997, 8.734], [6.199, 8.6, 7.36], [1.042, 6.544, 6.209], [1.518, 5.007, 5.926], [0.704, 3.779, 6.645], [10.241, 10.084, 19.879], [1.422, 0.275, 20.746], [6.602, 6.44, 22.592], [10.102, 3.917, 22.402], [4.15, 7.653, 18.906], [8.352, 5.325, 22.884], [8.348, 9.204, 24.338], [5.106, 4.955, 20.74], [6.602, 3.916, 22.4], [8.359, 10.102, 20.694], [3.102, 6.439, 22.593], [8.178, 2.166, 16.866], [4.851, 5.326, 22.884], [1.35, 0.077, 22.87], [8.355, 6.765, 24.404], [8.277, 2.708, 20.853], [10.101, 1.196, 22.584], [6.729, 4.107, 18.908], [4.813, 0.011, 20.778], [8.478, 5.573, 20.779], [3.078, 7.732, 17.138], [4.849, 9.205, 24.342], [4.852, 6.764, 24.407], [9.982, 1.477, 19.289], [6.599, 9.168, 22.388], [4.85, 3.951, 24.353], [10.102, 6.442, 22.582], [4.85, 1.509, 24.398], [10.102, 9.171, 22.386], [6.602, 7.914, 23.974], [10.106, 6.31, 19.519], [8.883, 4.883, 15.758], [3.102, 9.166, 22.388], [6.734, 6.034, 19.934], [10.104, 3.102, 20.312], [5.867, 0.358, 16.017], [3.64, 4.256, 18.08], [1.351, 5.325, 22.883], [10.102, 7.913, 23.969], [1.352, 3.951, 24.355], [1.351, 1.508, 24.4], [5.632, 6.301, 18.062], [3.102, 7.914, 23.975], [3.101, 1.192, 22.582], [5.698, 7.714, 20.33], [7.146, 7.824, 17.127], [10.102, 2.658, 23.982], [6.601, 2.658, 23.98], [4.322, 2.536, 20.305], [9.65, 3.539, 16.868], [8.35, 3.951, 24.356], [1.051, 4.999, 20.644], [3.1, 3.915, 22.399], [3.128, 9.427, 18.99], [3.077, 6.299, 19.643], [4.85, 0.076, 22.868], [1.347, 6.764, 24.404], [6.601, 1.192, 22.586], [6.382, 2.853, 20.5], [3.068, 4.371, 20.194], [8.351, 1.509, 24.402], [3.152, 0.906, 19.914], [1.899, 2.809, 19.355], [6.095, 7.316, 15.55], [5.976, 9.099, 18.241], [1.35, 9.204, 24.34], [9.837, 9.42, 16.136], [8.351, 0.079, 22.869], [6.637, 1.084, 19.25], [9.726, 4.257, 18.703], [6.481, 9.626, 20.206], [3.101, 2.658, 23.978], [3.249, 5.962, 15.283], [8.798, 7.739, 15.743], [0.501, 6.36, 14.761], [5.409, 4.234, 17.454], [9.078, 9.521, 12.659], [3.126, 1.102, 17.862], [5.744, 4.726, 15.734], [1.568, 6.499, 16.215], [10.49, 8.119, 19.902], [2.344, 9.553, 17.145], [7.03, 0.84, 17.378], [0.522, 9.972, 17.809], [2.166, 2.906, 17.232], [4.682, 7.573, 13.307], [4.302, 1.198, 16.27], [4.931, 6.179, 14.574], [1.171, 8.582, 15.829], [1.297, 4.54, 16.688], [0.451, 6.662, 17.718], [8.144, 6.902, 18.624], [3.255, 10.332, 15.768], [3.348, 2.631, 15.832], [10.371, 4.047, 12.145], [0.598, 2.108, 16.657], [9.248, 6.247, 14.736], [5.495, 2.349, 17.305]]}, "run_times": ["melt and quench of 2 cells with the learned potential PET-MAD, 64 runs (170 atoms): 2,696 to 5,265 s each on 4 vCPUs (AMD EPYC, Intel Xeon).", "r²SCAN relaxation, 128 runs (170 atoms): 122 to 1,030 s each on 16 vCPUs (AMD EPYC, Intel Xeon).", "HSE06 single point, 4 runs (170 atoms): 577 to 1,175 s each on 16 vCPUs (Intel Xeon)."]}